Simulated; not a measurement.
{"formula": "Tl2PbNp3O12", "space_group": "R-3m", "property": "relaxed structure and formation energy", "method": {"name": "r²SCAN", "program": "dft", "known_error": "On compounds of Pa to Cm in our tests, with or without rVV10, it missed over 50 measured formation enthalpies by 0.07 to 0.08 eV per atom and 147 volumes by 2.2% on average."}, "notes": ["A learned potential took the relaxation's first steps, and DFT finished it. No distortion of lower symmetry was looked for, except any that an order of spins or orbitals brings, so the crystal may be unstable against one.", "The values with spin–orbit coupling rest on a further run, with no atom moved and the spins started along c. All the others leave it out. With Pa to Cm we haven't tested the coupling's effect on the formation energy against measurement, and it can differ much between functionals and between programs.", "The hull is built from a list of measured and predicted phases of these elements, in the same method. Most of those were relaxed by a learned potential and then loosely by DFT, which in a few left the potential's cell as it was.", "In our tests the cohesive energies of Th to Cm missed by up to 1 eV per atom.", "Without spin–orbit coupling, which lowers free atoms of Tl, Pb, Bi and Po, the cohesive energy is too high.", "The states at the Fermi level are averaged over about 0.1 eV.", "A label such as O1 counts that element's sites, in the structure's order.", "The formation energy is relative to hcp Tl, fcc Pb, α-Np and O₂ molecules.", "Our list of phases has no other structure of this formula, so none was compared.", "A partly filled 5f shell has several states in r²SCAN, and a calculation can end in one that is up to 0.1 eV per atom above the lowest, with another gap and another ranking of the magnetic orders.", "The moments on neptunium are the spins alone, without the orbital moment, which opposes the spin and is usually as large or larger. The real moments on neptunium, and their order, may be quite different, or they may vanish.", "Neptunium has no stable isotope, so this crystal is radioactive.", "r²SCAN can give a metal moments that are too large, or that the real one lacks, and can choose the wrong order."], "caution": "Some of these results are doubtful; see the notes after them.", "structure": {"cell": {"a": 8.065, "c": 16.379}, "sites": [["Tl", "6c", 0, 0, 0.3907], ["Pb", "3a", 0, 0, 0], ["Np", "9d", 0.5, 0, 0.5], ["O", "18h", 0.1217, 0.8783, 0.1396], ["O", "18h", 0.1383, 0.8617, 0.7238]], "relaxed_in": "r²SCAN", "before_relaxation": {"source": "a calculated one from the Alexandria database", "space_group": "R-3m", "cell": {"a": 8.133, "c": 16.978}, "sites": [["Tl", "6c", 0, 0, 0.3827], ["Pb", "3a", 0, 0, 0], ["Np", "9d", 0.5, 0, 0.5], ["O", "18h", 0.1224, 0.8776, 0.1499], ["O", "18h", 0.149, 0.851, 0.7233]]}}, "values": {"formation_energy_eV_per_atom": -2.276, "energy_above_hull_meV_per_atom": 88, "cohesive_energy_eV_per_atom": 5.28, "band_gap_eV": 0.0, "states_at_fermi_level_per_eV_per_atom": 0.6, "unenhanced_sommerfeld_coefficient_mJ_per_K2_per_mol_of_atoms": 1.41, "density_g_per_cm3": 8.2, "volume_Å3_per_atom": 17.09, "magnetic_order": "ferromagnetic", "kind_of_order_is_decided_in_this_method": false, "net_moment_μB_per_formula_unit": 1.0, "formation_energy_with_spin_orbit_eV_per_atom": -2.287, "band_gap_with_spin_orbit_eV": 0.0, "states_at_fermi_level_with_spin_orbit_per_eV_per_atom": 0.53, "dimensions_of_bonding": 3, "is_polar": false, "nearest_neighbours_Å": {"Np–O": 1.84, "Tl–O": 2.69, "Pb–O": 2.85}, "neighbours": {"Tl": "3 O at 2.69 Å [distorted TlO₃ trigonal pyramid]", "Pb": "12 O (6 at 2.85 and 6 at 2.88 Å) [distorted PbO₁₂ icosahedron]", "Np": "6 O (2 at 1.84 and 4 at 2.13 Å, the nearest two 180° apart) [NpO₆ octahedron, uneven bonds, angles 87 to 93°]", "O1": "2 Np at 2.13 Å (142° apart) and 1 Pb at 2.85 Å", "O2": "1 Np at 1.84 Å, 1 Tl at 2.69 Å and 1 Pb at 2.88 Å"}, "shortest_distances_of_other_pairs_Å": {"Tl–Tl": 3.58, "Pb–Np": 3.59}, "lowest_mixture_of_other_formulas": [{"formula": "PbNpO4", "space_group": "Pbcm", "share_of_atoms": 0.333, "formation_energy_eV_per_atom": -2.509, "structure_is_by_analogy": true}, {"formula": "Tl2Np2O7", "space_group": "Imma", "share_of_atoms": 0.306, "formation_energy_eV_per_atom": -2.484, "structure_is_by_analogy": true}, {"formula": "NpO3", "space_group": "I4/mcm", "share_of_atoms": 0.222, "formation_energy_eV_per_atom": -2.971, "structure_is_by_analogy": true}, {"formula": "Tl2O3", "space_group": "Ia-3", "share_of_atoms": 0.139, "formation_energy_eV_per_atom": -0.783, "structure_is_from": "the Materials Project"}], "energy_above_that_mixture_meV_per_atom": 88}, "notes_on_the_results": {"notes": ["Through its 3 O, Tl shares corners with 3 Pb and 3 Np. Through its 12 O, Pb shares faces with 6 Np, and corners with 6 Tl. Through its 6 O, Np shares faces with 2 Pb, and corners with 2 Tl and 4 Np (Np–O–Np 142°).", "The magnetic order is undecided, since the lowest states are too close to rank with confidence.", "In its magnetic order, a distortion strains the crystal by up to 0.4% and shifts atoms by up to 0.07 Å, which is averaged out in the structure that is given. Before that averaging, 2/3 of Np has 6 O (2 at 1.84, 2 at 2.13 and 2 at 2.16 Å) and 1/3 has 6 O (2 at 1.83 and 4 at 2.11 Å).", "Any gap is under 0.05 eV. Its Fermi level lies less than 0.1 eV above a gap of about 0.5 eV, with 1 electron between them for every 18 atoms, and less than 0.1 eV below a gap of about 0.4 eV, with 1 hole between them for every 18 atoms. r²SCAN puts the filled 5f levels of neptunium too high and the empty ones too low, which can close a gap, and then makes its magnetic order unreliable. Such salts are usually insulators, so the real crystal may well have a gap."]}, "run_times": {"relaxation_and_ground_state": ["The learned potential PET-OMat, first guess at the structure, which DFT may not use (18 atoms): 11 s on 4 vCPUs (AMD EPYC).", "r²SCAN single point, 3 runs (18 atoms): from 30 s (4×4×4 k-mesh, light settings) to 78 s (4×4×4 k-mesh, spin-polarised, light settings) on 4 vCPUs (Intel Xeon), summing to 2.9 min.", "r²SCAN single point, 9 runs (spin-polarised): from 21 s to 9.7 min (both of those: 36 atoms, 32 k-points, light settings) on 16 vCPUs (Intel Xeon), summing to 23 min.", "r²SCAN relaxation, 6 runs (spin-polarised): from 1.7 min (18 atoms, 7×7×7 k-mesh, 2 steps) to 11 min (18 atoms, 175 k-points, 16 steps) on 16 vCPUs (Intel Xeon), summing to 39 min.", "r²SCAN single point with band energies, 2 runs (18 atoms, 324 k-points, spin-polarised): 2.1 min (bands at 33 k-points) and 3.6 min (bands at 210 k-points) on 16 vCPUs (Intel Xeon).", "r²SCAN single point with density of states (18 atoms, 60 k-points, 480-point k-mesh for the density of states, spin-polarised): 91 s on 16 vCPUs (Intel Xeon).", "r²SCAN+SOC single point with density of states (18 atoms, 60 k-points, 480-point k-mesh for the density of states): 7.8 min on 16 vCPUs (Intel Xeon).", "Together these used 21 vCPU-hours."]}}